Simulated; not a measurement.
{"formula": "KBa2IrO4", "space_group": "I4/mmm", "property": "effective masses", "method": {"name": "r²SCAN without spin–orbit coupling or phonons, as the bare bands' conductivity masses, averaged over each edge's carriers at 300 K", "program": "The DFT code and BoltzTraP2 26.3.1"}, "notes": ["A carrier's mass is the harmonic mean over directions.", "The distance to the next band is the least at one k-point, among the states within 0.1 eV of the edge.", "The masses are averaged over magnetic domains.", "Spin–orbit coupling on its heavy atoms can change the masses markedly.", "The moments are held in their order, which a real crystal may have lost at 300 K. Another order, even of nearly the same energy, can halve or double a heavy mass.", "The remaining notes are on the crystal's structure and ground state.", "The magnetic orders were compared without spin–orbit coupling, which is strong on Ir, and can change which is lowest.", "r²SCAN can choose the wrong magnetic order, or give one to a crystal that really has none."], "caution": "Some of these results are doubtful; see the notes after them.", "structure": {"cell": {"a": 6.297, "c": 7.185}, "sites": [["K", "2a", 0, 0, 0], ["Ba", "4d", 0, 0.5, 0.25], ["Ir", "2b", 0, 0, 0.5], ["O", "8h", 0.2799, 0.2799, 0]], "relaxed_in": "r²SCAN", "starting_structure": "a calculated one from the Alexandria database"}, "values": {"electron_mass_mₑ": 9.4, "electron_masses_by_direction_mₑ": {"in the ab plane": 7.0, "along c": 28}, "electron_density_of_states_mass_mₑ": 11, "effective_density_of_conduction_states_at_300_K_per_cm3": 9.3e+20, "distance_to_the_next_conduction_band_of_its_spin_eV": 0.09, "hole_mass_mₑ": 7.4, "hole_density_of_states_mass_mₑ": 5.5, "effective_density_of_valence_states_at_300_K_per_cm3": 3.2e+20, "distance_to_the_next_valence_band_of_its_spin_eV": 0.3}, "ground_state": {"method": "r²SCAN", "program": "dft", "energy_above_hull_meV_per_atom": 18, "magnetic_order": "antiferromagnetic"}, "notes_on_the_results": {"notes": ["The gap of these bands, 0.66 eV, is well under HSE06's, 1.93, so their edges may be other states than the real ones, or have other shapes.", "The magnetic cell is twice as large as the crystal's primitive cell. That folds the bands, so the next band can be the same one, brought from another wavevector.", "The remaining notes are on the crystal's structure and ground state.", "In its magnetic order, a distortion strains the crystal by up to 1.8% and shifts atoms by up to 0.03 Å, which is averaged out in the structure that is given.", "Without a U, the gap in r²SCAN of a compound with moments on an open d shell can be several times too narrow."], "on_the_method": {"known_error": "We have no test on magnets or on bands as narrow as its electrons' and holes', whose masses depend strongly on the functional, and whose real carriers often hop as small polarons."}}, "run_times": {"this_property": ["r²SCAN single point with band energies, 4 runs (16 atoms, 144 k-points, spin-polarised): from 29 s (bands at 42 k-points) to 76 s (bands at 320 k-points) on 16 vCPUs (Intel Xeon), summing to 3.4 min.", "BoltzTraP2, band interpolation and Boltzmann transport (16 atoms, 10 bands, 238 irreducible k-points): 5 s on 4 vCPUs (Intel Xeon).", "Together these used 54 vCPU-minutes."]}}